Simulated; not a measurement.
{"formula": "CaPd2As2", "space_group": "I4/mmm", "property": "phonon-limited electrical resistivity", "method": {"name": "Harmonic phonons and their coupling to the electrons by linear response in r²SCAN, without spin–orbit coupling, and then the Boltzmann equation, whose result our own script scales to the converged plasma energy", "program": "dft", "known_error": "In our tests it gave 0.35 to 1.6 times the measured resistivities of 37 compounds, and typically 0.85 times."}, "notes": ["The mesh of phonons stands for a supercell 12 Å wide. The electrons' smearing of 0.4 eV, with which the phonons were calculated, can hide a weak charge-density wave. For the sums over the Fermi surface, the phonons and their coupling were interpolated onto a much denser mesh.", "The resistivity that is given without an axis is the inverse of the conductivity's mean over directions, the mean free path is a mean too, and the plasma energy a root mean square.", "In our tests on 20 superconductors, λ in r²SCAN was typically 1.5 times the value inferred from experiment."], "caution": "Some of these results are doubtful; see the notes after them.", "structure": {"cell": {"a": 4.298, "c": 10.241}, "sites": [["Ca", "2a", 0, 0, 0], ["Pd", "4d", 0, 0.5, 0.25], ["As", "4e", 0, 0, 0.3804]], "relaxed_in": "r²SCAN", "starting_structure": "a calculated one from the Materials Project"}, "values": {"resistivity_300K_microohm_cm": 27, "resistivity_by_axis_300K_microohm_cm": {"a": 39, "c": 16}, "resistivity_rise_300K_percent_per_K": 0.35, "resistivity_77K_microohm_cm": 5.5, "resistivity_of_8nm_wire_along_best_of_three_axes_300K_microohm_cm": 27, "current_weighted_mean_free_path_300K_nm": 5.7, "drude_lifetime_300K_fs": 7.5, "electronic_thermal_conductivity_by_wiedemann_franz_300K_W_per_m_K": 27, "plasma_energy_eV": 5.0, "plasma_energy_by_axis_eV": {"a": 4.4, "c": 5.9}, "root_mean_square_fermi_speed_1e6_m_per_s": 0.71, "states_of_both_spins_at_fermi_level_per_eV_per_atom": 0.35, "electron_phonon_coupling_lambda": 0.57, "transport_electron_phonon_coupling": 0.58, "phonon_energy_below_which_half_of_the_transport_coupling_lies_meV": 7.6, "phonon_energy_below_which_half_of_the_resistivity_at_77K_lies_meV": 6.7}, "measured": ["Measured: electron–phonon coupling constant 0.474 (by McMillan's formula, inverted McMillan formula from Tc and the Debye temperature)."], "ground_state": {"method": "r²SCAN", "program": "dft", "energy_above_hull_meV_per_atom": 15, "magnetic_order": "none"}, "notes_on_the_results": {"notes": ["In μΩ cm, the resistivity is 1207 times the transport coupling, λ_tr, over the square of the plasma energy in eV, times 0.98 for how fully 300 K excites the phonons, and times 0.96 for the rest: the current favours the states that scatter least, and the bands change within kT of the Fermi level. The rise with temperature and the value at 77 K are by Ziman's formula, which at 77 K lay 10 to 80% above the full Boltzmann equation in our tests.", "The wire is a square one along c, the best of three directions at right angles, whose walls scatter every electron diffusely. Wires in other directions may differ: in our two tests on cubic metals, they gave up to 7% more in NiAl, and about twice as much in ReO₃.", "The mean free path isn't scaled to the converged plasma energy, and its convergence with the mesh for the Fermi surface wasn't checked. With an eighth of the points on the mesh for the Fermi surface, the resistivity comes out within 1%, and the wire's differs by under 1%. The full mesh's density of states is within 3% of the converged one. The phonons' own mesh wasn't refined. At q = (0.5, 0, 0.5) in the reciprocal axes of the cell that is given, where a distortion would double the primitive cell, the phonons are merely interpolated, so an instability there could be missed."]}, "run_times": {"this_property": ["r²SCAN single point, 2 runs (5 atoms): 4 s (128 k-points) and 10 s (972 k-points) on 4 vCPUs.", "r²SCAN relaxation (5 atoms, 400 k-points, 4 steps): 8 s on 4 vCPUs (AMD EPYC).", "r²SCAN DFPT electron–phonon coupling with its ground state, Boltzmann resistivity and Eliashberg equations (5 atoms, 432 k-points, 16-point q-mesh, 8,192-point fine k- and q-mesh): 16 min on 60 vCPUs (Intel Xeon).", "Together these used 16 vCPU-hours."]}}